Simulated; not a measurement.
{"formula": "Pu(OH)2Cl", "space_group": "P2_1/m", "property": "orbital make-up of the electronic states", "method": {"name": "r²SCAN+U (U = 1 eV on Pu), with Löwdin's projections of the states", "program": "dft", "known_error": "We haven't tested it with a U on an f shell, and without a U another choice of orbitals often changes a share by 10 to 60% of itself, and typically moves a centre by 0.1 eV, or by 0.3 for an early metal's d and 0.7 for a metal's p."}, "notes": ["The DFT code projects the states on free atoms' orbitals, made orthogonal by Löwdin's method, and our own script averages over energy, so counts and shares are approximate.", "A shell's centre is the mean energy of the middle 80% of its filled states, over all its element's atoms, and its marks are the means around their 10% and 90% points. Its count includes its share of the bonds, so a formally empty shell has one too.", "What a shell has below the lowest energy that is counted, as in the 2s bands of N, O and F, is left out, so its count can be short.", "Energies are from the valence-band top, and states are counted down to −12 eV. A shell may have gaps between its marks, so its centre is a mean and needn't be a level. Weight in a distant band can pull a mark far out, and the centre too.", "The U lowers the filled states of the shell that it acts on and raises the empty ones, so these figures depend on its size.", "In reality the 5f states of Pu are much changed by spin–orbit coupling and by correlation, which are left out, so their figures are only a rough guide.", "The shares of the highest filled and the lowest empty state are means over any states that are degenerate with them. Those within 0.3 eV can differ, since a flatter band nearby can outweigh that state.", "The rest of the states lies in shells that aren't named, such as most elements' outer s, or in no orbital, as between the atoms. Most metals' empty p shells aren't projected on, so their neighbours' counts and shares take in part of that weight.", "The d shell of Pu is wide enough to take in part of the neighbours' states, so its weight in the filled states can be too high.", "The remaining notes are on the crystal's structure and ground state.", "With spin–orbit coupling a gap in r²SCAN+U is usually too narrow, so it needn't be nearer the real one than the gap without.", "r²SCAN+U can choose the wrong magnetic order, or give one to a crystal that really has none."], "caution": "The crystal's structure or ground state is in some doubt; see the notes after the results.", "values": {"filled_shells": {"Pu 6d": {"electrons_per_atom": 1.2, "centre_eV": -4.81, "lower_mark_eV": -7.6, "upper_mark_eV": -3.3}, "Pu 5f": {"electrons_per_atom": 5.2, "centre_eV": -0.68, "lower_mark_eV": -2.4, "upper_mark_eV": -0.1}, "O 2p": {"electrons_per_atom": 4.9, "centre_eV": -4.76, "lower_mark_eV": -7.6, "upper_mark_eV": -3.0}, "H 1s": {"electrons_per_atom": 0.3, "centre_eV": -7.45, "lower_mark_eV": -7.9, "upper_mark_eV": -5.9}, "Cl 3p": {"electrons_per_atom": 5.5, "centre_eV": -3.65, "lower_mark_eV": -4.8, "upper_mark_eV": -2.8}}, "shares_within_0.3_eV_of_the_valence_band_top_percent": {"Pu 5f": 93, "O 2p": 3, "Cl 3p": 2, "Pu 6d": 1, "the rest": 1}, "shares_within_0.3_eV_of_the_conduction_band_bottom_percent": {"Pu 5f": 93, "Pu 6d": 3, "O 2p": 2, "Cl 3p": 1, "the rest": 1}, "shares_of_the_highest_filled_state_percent": {"Pu 5f": 90, "Cl 3p": 4, "O 2p": 4, "Pu 6d": 1, "the rest": 1}, "shares_of_the_lowest_empty_state_percent": {"Pu 5f": 91, "Pu 6d": 6, "O 2p": 1, "the rest": 2}}, "structure": {"cell": {"a": 6.206, "b": 3.909, "c": 6.857, "beta": 113.55}, "sites": [["Pu", "2e", 0.1838, 0.25, 0.3632], ["O", "2e", 0.0777, 0.25, 0.6648], ["O", "2e", 0.6039, 0.25, 0.4248], ["H", "2e", 0.2061, 0.25, 0.8035], ["H", "2e", 0.6147, 0.25, 0.2881], ["Cl", "2e", 0.7437, 0.25, 0.9447]], "relaxed_in": "r²SCAN+U (U = 1 eV on Pu)", "starting_structure": "a calculated one from the Open Quantum Materials Database"}, "ground_state": {"method": "r²SCAN+U", "program": "dft", "energy_above_hull_meV_per_atom": 0, "magnetic_order": "antiferromagnetic"}, "notes_on_the_results": {"notes": ["The remaining notes are on the crystal's structure and ground state.", "The ground state's moments on plutonium are the spins alone, without the orbital moments that spin–orbit coupling brings. The real moments on plutonium, and their order, may be quite different, or they may vanish.", "The electrons with a U may settle in several states, and this is the lowest that a search found in this cell."]}, "run_times": {"this_property": ["r²SCAN+U single point with density of states (24 atoms, 84 k-points, 630-point k-mesh for the density of states, spin-polarised): 81 s on 16 vCPUs (Intel Xeon)."]}}